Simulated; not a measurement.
{"formula": "Sc4CoNi2Ir", "space_group": "R-3m", "property": "magnetic moments under pressure", "method": {"name": "r²SCAN, from cells of slightly less and more volume with the shape and atoms relaxed, at 0 K", "program": "dft", "known_error": "In our tests of r²SCAN on three strongly magnetic metals, the net moment's fall with pressure was within 12% of the measured one in two of them, but three times too small in YFe₂, and in 29 crystals whose d ln m/d ln V was 1 or more, another meta-GGA found no magnetic order in half, and typically differed by a factor of two in the rest."}, "notes": ["The values leave out spin–orbit coupling.", "The remaining notes are on the crystal's structure and ground state.", "r²SCAN puts the magnetic metals Cr, Fe and Co too low in energy beside many of their compounds, so one that has been made can seem unstable, most of all where that element is among its competing phases.", "r²SCAN can give a metal moments that are too large, or that the real one lacks, and can choose the wrong order."], "caution": "The crystal's structure or ground state is in some doubt; see the notes after the results.", "values": {"log_moment_slope_with_log_volume": 2.17, "hydrostatic_bulk_modulus_GPa": 120}, "structure": {"cell": {"a": 4.491, "c": 22.017}, "sites": [["Sc", "6c", 0, 0, 0.124], ["Sc", "6c", 0, 0, 0.3742], ["Co", "3a", 0, 0, 0], ["Ni", "6c", 0, 0, 0.2496], ["Ir", "3b", 0, 0, 0.5]], "relaxed_in": "r²SCAN", "starting_structure": "a calculated one from the Alexandria database"}, "ground_state": {"method": "r²SCAN", "program": "dft", "energy_above_hull_meV_per_atom": 10, "magnetic_order": "ferromagnetic", "kind_of_order_is_decided_in_this_method": false}, "notes_on_the_results": {"notes": ["With 2% less and more volume (steps of 0.02 in ln V), and the shape and atoms relaxed, in the same magnetic order, the pressure changes by +2.48 and −2.30 GPa, which is a bulk modulus of 120 GPa. Each 1% of volume changes a by 0.33% and c by 0.34%.", "The integral of the spin density's size, which is 0.48 μB per atom, changes by −4.53% when squeezed and by +4.15% when stretched, so d ln m/d ln V is 2.17. The net moment changes by −0.058 and +0.039 μB per formula unit.", "The remaining notes are on the crystal's structure and ground state.", "The magnetic order is undecided, since the lowest states are too close to rank with confidence."]}, "run_times": {"this_property": ["r²SCAN relaxation in a fixed cell, 5 runs (8 atoms, 864 k-points, spin-polarised): from 19 s (2 steps) to 39 s (3 steps) on 16 vCPUs (Intel Xeon), summing to 2.4 min."]}}